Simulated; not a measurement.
{"formula": "Ce(SeO3)2", "space_group": "P2_1/c", "property": "band gap", "method": {"name": "HSE06, without phonons or spin–orbit coupling, but for the values that name the coupling", "program": "dft", "known_error": "In our three tests on gaps that end in an empty f level, HSE06 without spin–orbit coupling lay 0 to 1.1 eV above the measured optical gap."}, "notes": ["The change that spin–orbit coupling makes to the gap is from HSE06 made self-consistent with it.", "Coordinates of k are in the reciprocal axes of the conventional cell."], "caution": "The crystal's structure or ground state is in some doubt; see the notes after the results.", "values": {"band_gap_eV": 2.63, "gap_type": "direct", "valence_top_at": "zone-boundary point k = (0.5, 0, 0)", "conduction_bottom_at": "zone-boundary point k = (0.5, 0, 0)", "least_direct_gap_eV": 2.63, "band_gap_with_spin_orbit_eV": 2.51, "least_direct_gap_with_spin_orbit_eV": 2.51}, "structure": {"cell": {"a": 7.079, "b": 10.745, "c": 8.638, "beta": 125.59}, "sites": [["Ce", "4e", 0.247, 0.0962, 0.4875], ["Se", "4e", 0.1891, 0.7154, 0.9283], ["Se", "4e", 0.2843, 0.0725, 0.0688], ["O", "4e", 0.0041, 0.6011, 0.9095], ["O", "4e", 0.0534, 0.7431, 0.1988], ["O", "4e", 0.1558, 0.0873, 0.1852], ["O", "4e", 0.3861, 0.6062, 0.9579], ["O", "4e", 0.4117, 0.2155, 0.1166], ["O", "4e", 0.4775, 0.0187, 0.7865]], "relaxed_in": "r²SCAN", "starting_structure": "a calculated one from the Materials Project"}, "ground_state": {"method": "r²SCAN", "program": "dft", "energy_above_hull_meV_per_atom": 0, "band_gap_eV": 1.48, "magnetic_order": "none"}, "notes_on_the_results": {"notes": ["The conduction bands are as low at the zone-boundary point k = (0, 0.5, 0), to within 0.01 eV.", "The remaining notes are on the crystal's structure and ground state.", "Learned potentials relaxed some other structures of this formula and put them higher, and DFT didn't calculate them, so one may still be lower."]}, "run_times": {"this_property": ["HSE06 single point with band energies (36 atoms, 32 k-points, bands at 2 k-points): 8.8 min on 32 vCPUs (AMD EPYC).", "HSE06 single point with band energies (36 atoms, 8 k-points, bands at 6 k-points): 5.8 min on 16 vCPUs (AMD EPYC).", "r²SCAN+SOC single point with band energies (36 atoms, 12 k-points, with a search for the band edges over many further k-points): 37 s on 16 vCPUs (AMD EPYC).", "HSE06+SOC single point with band energies (36 atoms, 8 k-points, bands at 3 k-points): 58 min on 32 vCPUs (AMD EPYC).", "Together these used 37 vCPU-hours."]}}